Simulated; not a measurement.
{"formula": "LuIr", "space_group": "Pm-3m", "property": "relaxed structure and ground state", "method": {"name": "rVV10", "program": "VASP 6.6.1", "in_general": "The crystal is relaxed with density functional theory in VASP, a plane-wave PAW code, using rVV10, a nonlocal van der Waals functional, with spin. DFT starts from a learned potential's guess (PET-MAD or PET-OMat) where that lies near the starting structure, and from the starting structure too where the guess goes far. A few collinear magnetic orders are tried wherever a moment survives, and the relaxation keeps the starting symmetry unless such an order lowers it. All this is at 0 K, for perfectly ordered crystals, without zero-point energy, spin–orbit coupling or a Hubbard U. VASP gives the energies, forces and stresses, and our own optimiser moves the atoms and the cell, with the stress corrected for the finite cutoff."}, "values": {"volume_Å3_per_atom": 19.38, "density_g_per_cm3": 15.73, "formation_energy_eV_per_atom": -0.942, "band_gap_eV": 0.0, "magnetic_order": "none"}, "structure": {"cell": {"a": 3.384}, "sites": [["Lu", "1a", 0, 0, 0], ["Ir", "1b", 0.5, 0.5, 0.5]], "relaxed_in": "rVV10", "starting_structure": "a measured one from the Crystallography Open Database", "before_relaxation": {"space_group": "Pm-3m", "cell": {"a": 3.332}, "sites": [["Lu", "1a", 0, 0, 0], ["Ir", "1b", 0.5, 0.5, 0.5]]}}, "measured": ["Measured at an unlisted temperature: a = 3.332 Å (Dwight et al., Acta Crystallographica 18, 835, 1965; COD 2310895). The relaxed volume is 4.8% larger."], "notes_on_the_results": {"notes": ["Relaxed LuIr: space group Pm-3m, 2 atoms in the primitive cell, 19.38 Å³ per atom, 15.73 g/cm³", "Neighbours: Lu has 8 Ir at 2.93 Å and 6 Lu at 3.38 Å. Ir has 8 Lu at 2.93 Å and 6 Ir at 3.38 Å.", "Formation energy: −0.942 eV per atom, from hcp Lu (space group P6_3/mmc) and fcc Ir (space group Fm-3m).", "Magnetism: no moments. No lower state came from starting with parallel or opposed spins.", "Band gap (rVV10): none, so it is a metal. The density of states at the Fermi level, averaged over about 0.1 eV, is 0.37 per eV per atom."]}, "run_times": {"this_calculation": ["VASP, rVV10 single point, 8 runs (light settings): from 15 s (2 atoms, 1,024 k-points) to 56 s (4 atoms, 512 k-points, spin-polarised) on 16 vCPUs, summing to 4.3 min.", "The learned potential PET-OMat, finite-difference Hessian to precondition DFT's relaxation, 2 runs (2 atoms): 6 to 8 s each on 4 vCPUs (AMD EPYC).", "VASP, rVV10 relaxation, 2 runs (2 atoms, 3 steps): 51 s (1,372 k-points) and 70 s (2,916 k-points) on 16 vCPUs (AMD EPYC).", "VASP, rVV10 single point with band energies (2 atoms, 1,024 k-points, bands at 118 k-points): 26 s on 16 vCPUs (Intel Xeon).", "Together these used 1.8 vCPU-hours."]}}